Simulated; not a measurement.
{"formula": "Sr2FeRuO6", "space_group": "Fm-3m", "property": "relaxed structure and formation energy", "method": {"name": "r²SCAN+U (U = 2.5 eV on Fe)", "program": "dft", "known_error": "On oxides and halides with a U in our tests, it missed measured formation enthalpies by 0.03 eV per atom and volumes by 1% on average. Its competing phases and elements may have used any of our builds. Put on one zero, their energies agreed within 0.13 meV per atom in nine of ten, but about one magnetic run in fifty ended in another state."}, "notes": ["A learned potential took the relaxation's first steps, and DFT finished it. No distortion of lower symmetry was looked for, except any that an order of spins or orbitals brings, so the crystal may be unstable against one.", "The hull is built from a list of measured and predicted phases of these elements, in the same method. Most of those were relaxed by a learned potential and then loosely by DFT, which in a few left the potential's cell as it was.", "The energies of the metals with a U, and of O₂, F₂ and Cl₂, each have a shift that is fitted to measured formation enthalpies.", "The formation energy is relative to fcc Sr (ferromagnetic in r²SCAN, unlike the real metal; the moments lower that metal by about 8 meV per Sr atom), Fe's fitted energy, hcp Ru and O₂'s fitted energy.", "The relaxed crystal is itself among the listed phases, one from the Materials Project.", "Its gap is called direct or indirect in the zone of the magnetic cell, which is twice as large as the crystal's primitive cell and folds its bands.", "The calculation leaves out spin–orbit coupling, which is strong on Ru, and can change or remove the moments, and with them the order and any gap.", "r²SCAN+U can choose the wrong magnetic order, or give one to a crystal that really has none."], "caution": "Some of these results are doubtful; see the notes after them.", "structure": {"cell": {"a": 7.853}, "sites": [["Sr", "8c", 0.25, 0.25, 0.25], ["Fe", "4a", 0, 0, 0], ["Ru", "4b", 0.5, 0.5, 0.5], ["O", "24e", 0.253, 0, 0]], "relaxed_in": "r²SCAN+U (U = 2.5 eV on Fe)", "before_relaxation": {"source": "a calculated one from the Materials Project", "space_group": "Fm-3m", "cell": {"a": 7.943}, "sites": [["Sr", "8c", 0.25, 0.25, 0.25], ["Fe", "4a", 0, 0, 0], ["Ru", "4b", 0.5, 0.5, 0.5], ["O", "24e", 0.2521, 0, 0]]}}, "values": {"formation_energy_eV_per_atom": -2.287, "energy_above_hull_meV_per_atom": 0, "band_gap_eV": 1.09, "gap_is_direct": false, "least_direct_gap_eV": 1.13, "density_g_per_cm3": 5.87, "volume_Å3_per_atom": 12.11, "magnetic_order": "antiferromagnetic", "kind_of_order_is_decided_in_this_method": true, "net_moment_μB_per_formula_unit": 0.0, "dimensions_of_bonding": 3, "is_polar": false, "nearest_neighbours_Å": {"Ru–O": 1.94, "Fe–O": 1.99, "Sr–O": 2.78}, "neighbours": {"Sr": "12 O at 2.78 Å [SrO₁₂ cuboctahedron]", "Fe": "6 O at 1.99 Å [FeO₆ octahedron]", "Ru": "6 O at 1.94 Å [RuO₆ octahedron]", "O": "1 Ru at 1.94 Å, 1 Fe at 1.99 Å (Ru–O–Fe 180°) and 4 Sr at 2.78 Å"}, "shortest_distances_of_other_pairs_Å": {"Sr–Fe": 3.4, "Sr–Ru": 3.4, "Sr–Sr": 3.93, "Fe–Ru": 3.93}, "lowest_mixture_of_other_formulas": [{"formula": "Sr4Ru2O9", "space_group": "P321", "share_of_atoms": 0.75, "formation_energy_eV_per_atom": -2.408, "structure_is_from": "the Materials Project"}, {"formula": "Fe2O3", "space_group": "R-3c", "share_of_atoms": 0.25, "formation_energy_eV_per_atom": -1.703, "structure_is_from": "the Materials Project"}], "energy_above_that_mixture_meV_per_atom": -56}, "notes_on_the_results": {"notes": ["Through its 12 O, Sr shares faces with 6 Sr, 4 Fe and 4 Ru, and corners with 12 Sr. Through its 6 O, Fe shares faces with 8 Sr, and corners with 6 Ru. Through its 6 O, Ru shares faces with 8 Sr, and corners with 6 Fe.", "Another structure of this formula, one from our own calculations in space group I4/m, lies 3 meV per atom below the crystal, which counts as a tie, and has nearly the same volume.", "In its magnetic order, a distortion shifts atoms by up to 0.03 Å, which is averaged out in the structure that is given. Before that averaging, Fe has 6 O (3 at 1.97 and 3 at 2.01 Å).", "Occupations of the d shells' natural orbitals, out of 1 for each spin, with U = 2.5 eV on Fe: Fe, majority 1.00 × 3, 0.98 × 2 and minority 0.23 × 2, 0.13 × 3.", "The crystal has moments on Ru, which has no U, and in our tests on such compounds the gap in r²SCAN+U was typically a third of HSE06's."]}, "run_times": {"relaxation_and_ground_state": ["The learned potential PET-OMat, first guess at the structure, which DFT may not use (10 atoms): 8 s on 4 vCPUs (Intel Xeon).", "r²SCAN+U single point, 11 runs: from 6 s (10 atoms, 4×4×4 k-mesh, spin-polarised) to 23 s (20 atoms, 108 k-points, spin-polarised, light settings) on 4 vCPUs (AMD EPYC), summing to 2.3 min.", "r²SCAN+U single point, 2 runs (spin-polarised): 13 s (40 atoms, 54 k-points, light settings) and 18 s (20 atoms, 196 k-points) on 16 vCPUs (AMD EPYC).", "r²SCAN+U search for the lowest filling of the orbitals (10 atoms, 3×3×3 k-mesh, spin-polarised, light settings): 9 s on 4 vCPUs (AMD EPYC).", "r²SCAN+U relaxation (10 atoms, 6×6×6 k-mesh, spin-polarised, 5 steps): 14 s on 4 vCPUs (AMD EPYC).", "r²SCAN+U relaxation, 2 runs (20 atoms, spin-polarised): 12 s (32 k-points, 6 steps) and 16 s (72 k-points, 4 steps) on 16 vCPUs (AMD EPYC).", "r²SCAN+U single point with band energies, 2 runs (20 atoms, 196 k-points, spin-polarised): 19 s (bands at 8 k-points) and 24 s (bands at 36 k-points) on 16 vCPUs (AMD EPYC).", "Together these used 38 vCPU-minutes."]}}